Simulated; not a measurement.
{"fragment": "HMe-amd", "formula": "C4H10N2", "abbreviations": {"HMe-amd": "N,N'-dimethylacetamidine, C4H10N2"}, "face": "NiAl(100)", "about": "Part of a network of reactions for the thermal atomic layer deposition of NiAl on itself. The slab was cut from the crystal at rev-vdW-DF2's lattice (a = 2.881 Å), and is 8.6 Å thick, with its lowest 57% of atoms held and Al outermost. In rev-vdW-DF2 its surface energy is 26% above that of the lowest face that was tried, (110), at chemical potentials midway between those of the film's equilibria with its two neighbouring solids. In rev-vdW-DF2's tests of this slab with Cl, CO and an adatom, a finer k-mesh than the energies' moved an energy of adsorption by up to 0.02 eV (1.4%), a wider cell (where the site was the same) by 0.007 eV (0.4%), and more held layers by 0.03 eV (1.9%), where the percentages are of those energies' mean size.", "method": "Plane-wave PAW DFT. rev-vdW-DF2 made the structures and vibrations, from starts that learned potentials proposed, and r²SCAN+rVV10, optB88-vdW and RPBE are single points on those structures. optB88-vdW is close kin to rev-vdW-DF2, so their agreement shows little, and RPBE has no dispersion, so it binds large fragments too weakly. A star marks what is adsorbed. Each fragment is alone in its cell on a clean face, where a film that grows is crowded and rough. Energies are electronic, with no zero-point energy unless they say so. The slab is Al48Ni36, with its lowest 48 atoms held, in a cell of 1.00 nm² by 25 Å, with a dipole correction. Its k-mesh is 2×2 shifted for structures and 3×3 shifted for energies, which are extrapolated from a Gaussian smearing of 0.2 eV. Each energy had a search for lower electronic states. rev-vdW-DF2's also tested for a magnet, and the other methods have spin only where it found one. Free molecules and solids were relaxed in rev-vdW-DF2 too, in cells and meshes of their own, and each method has one cutoff for them and the slab. Atoms count as bonded within 1.22 times the sum of their covalent radii plus 0.1 Å, and hollows of different stacking aren't told apart. Wavenumbers are with the slab held still, so by the reduced mass the stretch of a bond to one of its atoms is too low, by up to about half where that atom is much the lighter.", "search": "The learned potential PET-MAD relaxed 112 starts, which were made by docking it at random sites. It then tried 96 changes to the lowest. Another learned potential relaxed 144 more starts. DFT relaxed 2 of the proposed structures.", "known_errors": ["Against 9 binding energies of H, O and small molecules on Ru, Rh and Ir, derived from measurements, the mean absolute error was 0.33 eV (29% of the mean size) in rev-vdW-DF2, 0.49 (43%) in r²SCAN+rVV10, 0.33 (29%) in optB88-vdW and 0.29 (25%) in RPBE. In rev-vdW-DF2, all of them were too strong. RPBE's error is mostly that of NH₃ and two alkanes, which it binds too weakly or not at all. In rev-vdW-DF2, 7 differences between them of over 0.2 eV (0.61 on average) were 25% off, and 100% had the right sign. So rev-vdW-DF2 missed our pass mark (0.2 eV and 25%, with differences under 50% off and 85% right in sign). Trends between faces are barely tested. No measured case had a halogen, a precursor or a large ligand, or was on Mo or a compound.", "A random 75 early fragments were searched again, about three times as hard and from another seed. In rev-vdW-DF2 that found a state over 0.1 eV lower (3% of a mean formation energy) in 6 of them, by at most 0.8 eV. The larger ones among them had had about 50 to 65 starts on PET-MAD, where later ones have 112."], "adsorption_energy_eV": {"reaction": "HMe-amd(g) → HMe-amd*", "rev-vdW-DF2": -3.2, "r²SCAN+rVV10": -3.46, "optB88-vdW": -3.29, "RPBE": -1.73, "range": "1.73 eV, 59% of their mean size (0.26 eV without RPBE)", "signs": "agree"}, "formation_energy_eV": {"reaction": "4 CH4(g) + 2 NH3(g) → HMe-amd* + 6 H2(g)", "rev-vdW-DF2": 1.35, "r²SCAN+rVV10": 1.68, "optB88-vdW": 1.2, "RPBE": 3.59, "range": "2.39 eV, 122% of their mean size (0.48 eV without RPBE)", "signs": "agree"}, "desorption": {"about": "Whole, by detailed balance with an ideal gas, assuming that every collision sticks with no barrier, on 15 sites a nm². It may react sooner. The adsorbate's atoms vibrate harmonically on a rigid slab, with imaginary modes and those under 50 cm⁻¹ raised to that, which understates the entropy of what is loosely bound.", "°C": [200, 300, 400], "rev-vdW-DF2_zero_point_change_on_adsorbing_eV": 0.06, "free_energy_of_adsorption_at_10_Pa_eV": {"rev-vdW-DF2": [-1.6, -1.28, -0.95], "r²SCAN+rVV10": [-1.87, -1.54, -1.22], "optB88-vdW": [-1.7, -1.37, -1.05], "RPBE": [-0.14, 0.19, 0.51]}, "log10_rate_constant_per_s": {"rev-vdW-DF2": [-13.1, -7.3, -3.3], "r²SCAN+rVV10": [-16.0, -9.7, -5.3], "optB88-vdW": [-14.1, -8.1, -4.0], "RPBE": [2.5, 5.6, 7.7], "range": [18.5, 15.3, 13.0], "range_without_RPBE": [2.9, 2.4, 2.0]}}, "in_rev-vdW-DF2": {"bonded": "N to 2 Al; C to 1 Al; N to 1 Al", "bonds_to_the_slab_Å": {"N5–Al(s)": [2.01, 2.11], "C6–Al(s)": [2.13], "N11–Al(s)": [2.03]}, "own_bonds_Å": {"C1–N5": 1.49, "N5–C6": 1.51, "C6–C7": 1.52, "C6–N11": 1.53, "N11–C13": 1.49}, "bader_charge_e": -1.7, "bader_charges_e": {"C1": 0.28, "N5": -1.45, "C6": -0.03, "C7": 0.01, "N11": -1.17, "C13": 0.28}, "work_function_eV": {"clean": 4.22, "with_it": 3.27}, "largest_move_of_a_slab_atom_Å": 0.23, "wavenumbers_cm-1": "101 121 131 193 213 237 249 264 278 296 317 351 389 496 538 663 718 773 968 983 989 1025 1055 1065 1102 1124 1150 1169 1354 1371 1387 1396 1423 1427 1435 1446 1448 1455 2904 2917 2940 2967 2975 2989 2992 3011 3025 3214", "poses_and_their_eV_above_it_on_the_structures_mesh": [["N to 2 Al; C to 1 Al; N to 1 Al", 0.0], ["N to 2 Al; C to 1 Al; N to 1 Al", 0.09]], "structure_Å": "C1 0.00 0.00 2.67; H2 -0.73 0.75 2.34; H3 0.68 0.48 3.39; H4 -0.56 -0.80 3.19; N5 0.71 -0.51 1.47; C6 1.76 -1.57 1.74; C7 1.47 -2.40 2.98; H8 0.49 -2.90 2.87; H9 2.23 -3.19 3.08; H10 1.44 -1.83 3.93; N11 3.13 -0.90 1.86; H12 3.79 -1.67 2.05; C13 3.32 0.14 2.90; H14 3.02 -0.22 3.89; H15 4.38 0.42 2.92; H16 2.74 1.04 2.64; Al(s) 1.14 0.95 0.01; Al(s) -0.40 -1.23 -0.04; Al(s) 1.96 -2.78 0.00; Al(s) 3.60 -0.47 -0.07"}, "run_times": ["a search for a fragment's poses with the learned potential PET-MAD (100 atoms): 564 s on 16 vCPUs (AMD EPYC).", "relaxations with a learned potential, and not DFT (100 atoms): 24 s on one shared H100.", "rev-vdW-DF2 relaxation of a slab, 3 runs (84 to 100 atoms): 47 to 298 s each on 16 vCPUs (AMD EPYC, Intel Xeon).", "rev-vdW-DF2 single point on a slab, with a search for lower electronic states, 3 runs (84 to 100 atoms): 25 to 516 s each on 16 vCPUs (AMD EPYC, Intel Xeon).", "r²SCAN+rVV10 single point on a slab, with a search for lower electronic states, 2 runs (84 to 100 atoms): 162 to 214 s each on 16 vCPUs (AMD EPYC, Intel Xeon).", "optB88-vdW single point on a slab, with a search for lower electronic states, 2 runs (84 to 100 atoms): 37 to 41 s each on 16 vCPUs (AMD EPYC).", "RPBE single point on a slab, with a search for lower electronic states, 2 runs (84 to 100 atoms): 58 to 68 s each on 16 vCPUs (Intel Xeon).", "rev-vdW-DF2 force constants of an adsorbate by finite differences in the DFT code, 3 runs (100 atoms): 465 to 1,012 s each on 16 vCPUs (AMD EPYC, Intel Xeon)."]}